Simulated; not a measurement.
{"formula": "Co5Zn", "space_group": "C2/m", "property": "magnetic ground state among collinear orders", "method": {"name": "r²SCAN", "program": "dft", "known_error": "On metals of V to Ni other than oxides and halides in our tests, it told rightly whether a magnet has a net moment or is an antiferromagnet in 82 of 96, made strong magnets' net moments 14% too large on average, and gave moments to 13 of 22 that have no magnetic order. Its competing phases and elements may have used any of our builds. Put on one zero, their energies agreed within 0.13 meV per atom in nine of ten, but about one magnetic run in fifty ended in another state."}, "notes": ["The moments are spins alone, and a site's is that within a sphere whose radius is about 0.4 of its atom's shortest bond.", "A label such as Co1 counts that element's sites, in the structure's order.", "Moments that are too large can reverse the polarisation's sign, as they do in iron.", "r²SCAN puts the magnetic metals Cr, Fe and Co too low in energy beside many of their compounds, so one that has been made can seem unstable, most of all where that element is among its competing phases.", "In our tests r²SCAN made most magnetic metals' net moments too large, a few by over half. A weak moment can be several times too large, and even a large one may not be real."], "caution": "Some of these results are doubtful; see the notes after them.", "values": {"magnetic_order": "ferromagnetic", "kind_of_order_is_decided_in_this_method": true, "net_moment_μB_per_formula_unit": 8.92, "magnetisation_T": 1.55, "site_moments_μB": {"Co1": 1.98, "Co2": 1.88, "Co3": 1.89, "Zn": -0.05}, "spin_polarisation_at_fermi_level_percent": -55, "list_of_orders": [{"order": "parallel spins", "energy_meV_per_magnetic_atom": 0}, {"order": "spins opposed in none of the Co3–Co3 pairs at 2.41 Å, none of the Co2–Co3 pairs at 2.43 Å and all of the Co2–Co2 pairs at 2.46 Å", "energy_meV_per_magnetic_atom": 94}, {"order": "spins opposed in all of the Co3–Co3 pairs at 2.41 Å, all of the Co2–Co3 pairs at 2.43 Å and none of the Co2–Co2 pairs at 2.46 Å", "energy_meV_per_magnetic_atom": 193}]}, "structure": {"cell": {"a": 10.595, "b": 2.544, "c": 5.138, "beta": 103.98}, "sites": [["Co", "2a", 0, 0, 0], ["Co", "4i", 0.3289, 0, 0.6699], ["Co", "4i", 0.3301, 0, 0.1591], ["Zn", "2c", 0, 0, 0.5]], "relaxed_in": "r²SCAN", "starting_structure": "a calculated one from the Alexandria database"}, "ground_state": {"method": "r²SCAN", "program": "dft", "energy_above_hull_meV_per_atom": 48}, "notes_on_the_results": {"notes": ["By their coarse meshes of k-points, the list's energies can be several meV off.", "The polarisation is averaged over about 0.1 eV, and is negative since it favours the minority spin.", "This is the lowest state found from 27 collinear starts. The list's distances and energies, per Co, are from rougher runs with fewer k-points, on the structure relaxed from parallel spins. With the two compared states relaxed and with the full k-points, the best other state lies 84 meV per Co higher. The list leaves out further states, from +201 up."]}}